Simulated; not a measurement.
{"material": "amorphous B₀.₆Zn₀.₄O₁.₃ on 4H-SiC", "family": "amorphous insulators on GaN and silicon carbide", "design": {"channel": "4H-SiC", "host": "B", "guest": "Zn", "share": 0.4, "nitrogen": 0}, "what": "one cell of amorphous B₀.₆Zn₀.₄O₁.₃", "formula": "Zn24B36O78", "method": "Quenched from the melt with the learned potential PET-MAD, which also gave the vibrations, and relaxed with its cell in r²SCAN (our DFT code). The gap with vibrations is from one snapshot, so its difference from the gap at rest is noisy. A gap is at Γ. It passes over one filled level for every 20 anions, and up to as many empty ones that are spread over fewer than ten atoms. The optical permittivity is from r²SCAN in VASP.", "check_against_measurements": {"summary": "Barriers for holes were compared with 18 photoemission values from three groups, mostly of simple oxides on GaN. A change of insulator within one group's values was 0.63 eV off, against 1.03 eV for predicting no change, but among the metal oxides alone it was hardly better than predicting no change. Barriers for electrons failed the same check (1.6 eV off, no better than no change), and oxynitrides, the interface's own dipole and the other properties are unchecked.", "properties": {"barrier for holes": {"bar": "missed, with an error in a change of 0.63 eV, where 0.5 was allowed and predicting no change gives 1.03", "least_change_taken_as_resolved": "0.65 eV"}}, "failed": {"barrier for electrons": "an error in a change of 1.63 eV, against a bar of 0.50 and 1.60 for predicting no change"}}, "known_limit": "Against 12 measured cases on GaN and SiC, ten of this method's conduction edges were within about 0.8 eV, as often high as low. MgO's was about 3 eV too low, and that of an oxide of Al and Ti 1.5 eV too high. So a change in the barrier for electrons between insulators was no better than predicting none.", "caveats": ["By our own rule, a cell is partly crystallised if its cations' strongest Bragg peak is over half a perfect crystal's. Glassy ones have 0.15 to 0.4 of it, and some lie between.", "The hybrid's gaps of these glasses can miss those of real films by about 2 eV either way. Silica's is 9.9 eV against a measured 8.9 (Afanas'ev and Stesmans, 2000), and MgO's barriers on GaN are 2.3 eV for holes and 0.1 for electrons, against a measured 1.2 and 2.8 (Supardan and colleagues, 2019)."], "quench_ps": 15.6, "partly_crystallised": false, "density_g_cm3": 3.075, "optical_permittivity_zz": 2.557, "gap_ev": {"r2scan": 3.801, "hse06": 5.119, "dielectric_dependent_pbe0": 7.305, "dielectric_dependent_pbe0_with_vibrations": 6.917}, "cations": {"B": {"anions_around": 3.111, "median_bond_angstrom": 1.379}, "Zn": {"anions_around": 4.083, "median_bond_angstrom": 1.972}}, "largest_force_left_ev_angstrom": 0.054, "structure_from_learned_potential": {"lattice_angstrom": [[12.016, 0.0, 0.0], [0.0, 12.016, 0.0], [0.0, 0.0, 12.016]], "sites_fractional": [["O", 0.7869, 0.9049, 0.5663], ["B", 0.9769, 0.2662, 0.8377], ["O", 0.3558, 0.6602, 0.6396], ["O", 0.1438, 0.6703, 0.6985], ["O", 0.3738, 0.8611, 0.2783], ["B", 0.4465, 0.8544, 0.3717], ["Zn", 0.9984, 0.6218, 0.1501], ["B", 0.5623, 0.1435, 0.0067], ["B", 0.747, 0.4822, 0.8404], ["O", 0.1037, 0.3468, 0.3471], ["O", 0.6962, 0.2867, 0.68], ["O", 0.3752, 0.7657, 0.1022], ["O", 0.4426, 0.3921, 0.1108], ["B", 0.9115, 0.1877, 0.1194], ["O", 0.0304, 0.2615, 0.9375], ["O", 0.7006, 0.8399, 0.8242], ["O", 0.2276, 0.2669, 0.4782], ["O", 0.8247, 0.0843, 0.8841], ["B", 0.3189, 0.8075, 0.1969], ["O", 0.3149, 0.4809, 0.791], ["Zn", 0.4144, 0.3249, 0.9606], ["B", 0.1294, 0.4048, 0.247], ["B", 0.8475, 0.6042, 0.9764], ["Zn", 0.6362, 0.2606, 0.3161], ["O", 0.94, 0.2743, 0.1936], ["O", 0.4353, 0.176, 0.4899], ["Zn", 0.4391, 0.8453, 0.9653], ["O", 0.9728, 0.0945, 0.1178], ["O", 0.8587, 0.0878, 0.5318], ["B", 0.2284, 0.9444, 0.8856], ["Zn", 0.0986, 0.1296, 0.9927], ["Zn", 0.4257, 0.0535, 0.8621], ["O", 0.1128, 0.384, 0.591], ["O", 0.8483, 0.6237, 0.2208], ["O", 0.6272, 0.3304, 0.1677], ["B", 0.2993, 0.9124, 0.5006], ["O", 0.086, 0.1476, 0.3835], ["O", 0.9752, 0.9245, 0.5185], ["Zn", 0.9983, 0.4473, 0.9454], ["O", 0.9242, 0.9805, 0.7513], ["O", 0.0267, 0.4563, 0.2022], ["O", 0.6558, 0.1694, 0.9446], ["O", 0.8193, 0.5632, 0.8721], ["B", 0.1134, 0.8177, 0.2557], ["Zn", 0.0822, 0.0624, 0.2304], ["O", 0.1735, 0.5673, 0.4408], ["B", 0.3268, 0.6856, 0.0249], ["O", 0.9364, 0.5914, 0.4784], ["O", 0.6563, 0.6777, 0.2003], ["B", 0.7219, 0.3966, 0.653], ["B", 0.7546, 0.6464, 0.1588], ["O", 0.0393, 0.731, 0.2659], ["O", 0.2496, 0.2167, 0.2949], ["O", 0.9405, 0.3687, 0.8026], ["O", 0.4832, 0.7371, 0.3991], ["O", 0.094, 0.9214, 0.2993], ["Zn", 0.6408, 0.7526, 0.3311], ["O", 0.3652, 0.7085, 0.9186], ["B", 0.1941, 0.3042, 0.5867], ["O", 0.6338, 0.0041, 0.7334], ["Zn", 0.2153, 0.6818, 0.5498], ["O", 0.2696, 0.3843, 0.96], ["B", 0.8792, 0.974, 0.5406], ["O", 0.4464, 0.0712, 0.7048], ["B", 0.0341, 0.6832, 0.7197], ["B", 0.4174, 0.6442, 0.4093], ["Zn", 0.9509, 0.1891, 0.449], ["B", 0.5156, 0.3579, 0.1888], ["O", 0.3324, 0.6272, 0.3358], ["O", 0.2061, 0.7975, 0.1913], ["B", 0.908, 0.63, 0.5795], ["O", 0.5433, 0.9389, 0.8955], ["O", 0.3234, 0.9643, 0.9443], ["O", 0.1748, 0.3339, 0.1575], ["B", 0.7683, 0.1136, 0.9803], ["B", 0.6295, 0.923, 0.8213], ["O", 0.5713, 0.0991, 0.3674], ["O", 0.9612, 0.1723, 0.7717], ["B", 0.4189, 0.5746, 0.6021], ["Zn", 0.2924, 0.4633, 0.1084], ["O", 0.2453, 0.2557, 0.6721], ["Zn", 0.6232, 0.2901, 0.8255], ["O", 0.4615, 0.1733, 0.9654], ["Zn", 0.9043, 0.6919, 0.3529], ["O", 0.5607, 0.9004, 0.342], ["Zn", 0.0671, 0.9121, 0.7741], ["O", 0.7616, 0.6327, 0.0439], ["B", 0.7989, 0.3476, 0.477], ["B", 0.2384, 0.4473, 0.8719], ["B", 0.5225, 0.1119, 0.4737], ["O", 0.1314, 0.4826, 0.8575], ["O", 0.6876, 0.0047, 0.2394], ["O", 0.985, 0.7698, 0.7698], ["O", 0.5711, 0.0898, 0.1073], ["Zn", 0.1131, 0.961, 0.4588], ["O", 0.1947, 0.1367, 0.1251], ["O", 0.5876, 0.073, 0.5617], ["O", 0.4406, 0.5657, 0.4887], ["O", 0.8862, 0.42, 0.0718], ["O", 0.7766, 0.7722, 0.4168], ["O", 0.8188, 0.2031, 0.0526], ["B", 0.161, 0.2443, 0.3787], ["B", 0.2381, 0.5616, 0.3494], ["O", 0.2277, 0.8252, 0.4835], ["B", 0.6706, 0.0355, 0.1306], ["Zn", 0.3725, 0.2778, 0.3847], ["O", 0.7468, 0.0202, 0.0517], ["B", 0.9037, 0.0789, 0.8048], ["Zn", 0.3222, 0.1325, 0.6101], ["O", 0.8359, 0.7187, 0.5989], ["Zn", 0.0406, 0.4574, 0.4621], ["O", 0.9668, 0.5947, 0.6739], ["Zn", 0.2817, 0.7082, 0.7815], ["O", 0.4628, 0.4888, 0.6644], ["O", 0.7014, 0.4045, 0.9095], ["O", 0.7311, 0.2622, 0.4383], ["O", 0.4087, 0.9142, 0.4679], ["O", 0.4896, 0.3375, 0.2999], ["O", 0.7197, 0.4801, 0.7287], ["O", 0.2159, 0.4907, 0.2619], ["O", 0.4767, 0.3636, 0.8169], ["O", 0.259, 0.6058, 0.0547], ["B", 0.4188, 0.443, 0.7594], ["B", 0.798, 0.7984, 0.5236], ["B", 0.2101, 0.2287, 0.1853], ["O", 0.9597, 0.6108, 0.9969], ["B", 0.9482, 0.3828, 0.1572], ["Zn", 0.7406, 0.3536, 0.055], ["O", 0.2222, 0.8676, 0.7995], ["Zn", 0.837, 0.8368, 0.7554], ["O", 0.9093, 0.3423, 0.4573], ["O", 0.7555, 0.426, 0.5479], ["O", 0.1319, 0.004, 0.9019], ["O", 0.2493, 0.0078, 0.5413], ["B", 0.6044, 0.9999, 0.3165], ["Zn", 0.7289, 0.1643, 0.58], ["B", 0.5505, 0.0465, 0.6712], ["Zn", 0.0532, 0.4511, 0.7196]]}, "structure_after_r2scan": {"lattice_angstrom": [[12.254, 0.168, -0.052], [0.168, 11.493, -0.05], [-0.052, -0.05, 12.295]], "sites_fractional": [["O", 0.7902, 0.9204, 0.5573], ["B", 0.9735, 0.2678, 0.8522], ["O", 0.3568, 0.6616, 0.6348], ["O", 0.1447, 0.6728, 0.6857], ["O", 0.389, 0.8525, 0.2644], ["B", 0.4511, 0.8485, 0.3625], ["Zn", 0.0032, 0.6296, 0.1594], ["B", 0.561, 0.138, 0.008], ["B", 0.7533, 0.4894, 0.8509], ["O", 0.1019, 0.3484, 0.3421], ["O", 0.7026, 0.2857, 0.6908], ["O", 0.3668, 0.7604, 0.0913], ["O", 0.4272, 0.3888, 0.111], ["B", 0.9146, 0.1911, 0.1092], ["O", 0.0323, 0.2764, 0.9478], ["O", 0.7014, 0.8208, 0.8183], ["O", 0.224, 0.2626, 0.4713], ["O", 0.8107, 0.0714, 0.8896], ["B", 0.3232, 0.8026, 0.1912], ["O", 0.321, 0.4785, 0.7831], ["Zn", 0.416, 0.3276, 0.9603], ["B", 0.1228, 0.4093, 0.2439], ["B", 0.8533, 0.6035, 0.9844], ["Zn", 0.6302, 0.2813, 0.3214], ["O", 0.9462, 0.2721, 0.1866], ["O", 0.435, 0.1811, 0.4919], ["Zn", 0.438, 0.8335, 0.9572], ["O", 0.9751, 0.0908, 0.1024], ["O", 0.8643, 0.1052, 0.5303], ["B", 0.2301, 0.9444, 0.8776], ["Zn", 0.101, 0.1311, 0.9941], ["Zn", 0.43, 0.049, 0.8548], ["O", 0.0893, 0.3626, 0.5774], ["O", 0.8622, 0.6924, 0.2105], ["O", 0.6095, 0.3262, 0.1692], ["B", 0.2999, 0.9096, 0.485], ["O", 0.0832, 0.1451, 0.3791], ["O", 0.9764, 0.9293, 0.5116], ["Zn", 0.0268, 0.4515, 0.9411], ["O", 0.9183, 0.9699, 0.7598], ["O", 0.0177, 0.4617, 0.2083], ["O", 0.6539, 0.173, 0.9549], ["O", 0.8256, 0.5719, 0.8795], ["B", 0.1246, 0.8137, 0.2644], ["Zn", 0.0754, 0.0589, 0.2203], ["O", 0.1816, 0.5565, 0.4425], ["B", 0.3122, 0.6823, 0.0163], ["O", 0.941, 0.6015, 0.4743], ["O", 0.6679, 0.6655, 0.2053], ["B", 0.7348, 0.3975, 0.6686], ["B", 0.7662, 0.6667, 0.1588], ["O", 0.06, 0.7207, 0.2824], ["O", 0.2452, 0.2117, 0.2913], ["O", 0.9395, 0.3701, 0.8065], ["O", 0.4879, 0.7262, 0.3934], ["O", 0.0951, 0.9229, 0.3002], ["Zn", 0.6462, 0.7423, 0.3342], ["O", 0.3541, 0.6981, 0.9134], ["B", 0.184, 0.2947, 0.5759], ["O", 0.631, 0.9924, 0.7306], ["Zn", 0.2179, 0.6808, 0.5447], ["O", 0.2688, 0.3823, 0.9477], ["B", 0.8829, 0.9849, 0.535], ["O", 0.4477, 0.0685, 0.701], ["B", 0.0394, 0.6757, 0.7162], ["B", 0.4217, 0.6332, 0.4088], ["Zn", 0.9508, 0.201, 0.4386], ["B", 0.5001, 0.356, 0.1889], ["O", 0.3369, 0.614, 0.3385], ["O", 0.2134, 0.7957, 0.1981], ["B", 0.9139, 0.6338, 0.576], ["O", 0.543, 0.9233, 0.8875], ["O", 0.3255, 0.9624, 0.9318], ["O", 0.1694, 0.3349, 0.1553], ["B", 0.7662, 0.1169, 0.9864], ["B", 0.6284, 0.9072, 0.8155], ["O", 0.5726, 0.1037, 0.3746], ["O", 0.9588, 0.1623, 0.8024], ["B", 0.4238, 0.5726, 0.6018], ["Zn", 0.2786, 0.462, 0.1024], ["O", 0.2373, 0.2537, 0.6626], ["Zn", 0.6324, 0.2953, 0.8346], ["O", 0.4629, 0.1672, 0.9628], ["Zn", 0.9146, 0.7151, 0.3547], ["O", 0.5636, 0.8972, 0.3403], ["Zn", 0.0629, 0.9059, 0.7842], ["O", 0.772, 0.6474, 0.0465], ["B", 0.7965, 0.3592, 0.479], ["B", 0.2429, 0.4435, 0.8568], ["B", 0.5241, 0.1162, 0.4773], ["O", 0.1376, 0.4789, 0.8338], ["O", 0.6852, 0.0113, 0.2447], ["O", 0.9904, 0.7537, 0.7829], ["O", 0.568, 0.0776, 0.1036], ["Zn", 0.1121, 0.972, 0.4562], ["O", 0.194, 0.1293, 0.1239], ["O", 0.5883, 0.0761, 0.5649], ["O", 0.445, 0.5571, 0.492], ["O", 0.8307, 0.4423, 0.1636], ["O", 0.7746, 0.7697, 0.4235], ["O", 0.8242, 0.2147, 0.0431], ["B", 0.1589, 0.2414, 0.3736], ["B", 0.2391, 0.5569, 0.3494], ["O", 0.2317, 0.8199, 0.4643], ["B", 0.6706, 0.0364, 0.1366], ["Zn", 0.3667, 0.2717, 0.3792], ["O", 0.7525, 0.0282, 0.0664], ["B", 0.8946, 0.0685, 0.8195], ["Zn", 0.3264, 0.1293, 0.6057], ["O", 0.8428, 0.7271, 0.6015], ["Zn", 0.0385, 0.4618, 0.4539], ["O", 0.9727, 0.5886, 0.6649], ["Zn", 0.2804, 0.7027, 0.7729], ["O", 0.4724, 0.49, 0.6692], ["O", 0.7093, 0.4123, 0.9213], ["O", 0.7138, 0.2849, 0.4483], ["O", 0.4067, 0.9134, 0.4527], ["O", 0.4759, 0.3428, 0.2985], ["O", 0.7243, 0.4855, 0.7422], ["O", 0.2065, 0.4981, 0.2568], ["O", 0.4856, 0.3674, 0.8242], ["O", 0.2376, 0.6082, 0.0449], ["B", 0.4276, 0.4443, 0.7606], ["B", 0.7991, 0.806, 0.5245], ["B", 0.207, 0.2249, 0.1837], ["O", 0.9618, 0.5844, 0.0132], ["B", 0.9256, 0.392, 0.1869], ["Zn", 0.7296, 0.3685, 0.0718], ["O", 0.2206, 0.8681, 0.7907], ["Zn", 0.8402, 0.8185, 0.7635], ["O", 0.8946, 0.3559, 0.4289], ["O", 0.7824, 0.4258, 0.5718], ["O", 0.1336, 0.0028, 0.9023], ["O", 0.2508, 0.0072, 0.5321], ["B", 0.6046, 0.0019, 0.3197], ["Zn", 0.7264, 0.1687, 0.5777], ["B", 0.5511, 0.0427, 0.6699], ["Zn", 0.0461, 0.4315, 0.71]]}, "run_times": ["r²SCAN and HSE06 on the channel's crystal in our DFT code (8 atoms): 8 s on 16 vCPUs (Intel Xeon).", "melt, quench and vibrations of the glass with PET-MAD, 6 runs (138 atoms): 1,757 to 4,021 s each on 4 vCPUs (AMD EPYC, Intel Xeon).", "r²SCAN relaxation of the glass in our DFT code, 6 runs (138 atoms): 434 to 750 s each on 16 vCPUs (Intel Xeon).", "levels of the glass in our DFT code, once with HSE06 and twice with dielectric-dependent PBE0, 6 runs (138 atoms): 511 to 1,264 s each on 16 vCPUs (Intel Xeon).", "melt and quench of the insulator on the channel with PET-MAD, 10 runs (302 atoms): 878 to 2,136 s each on 16 vCPUs (AMD EPYC, Intel Xeon).", "r²SCAN relaxation of the stack in our DFT code, 10 runs (398 atoms): 203 to 544 s each on 16 vCPUs (Intel Xeon)."]}